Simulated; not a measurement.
{"formula": "CrNbF6", "space_group": "I4/mmm", "property": "infrared spectrum", "method": {"name": "r²SCAN+U (U = 1 eV on Cr), from the harmonic vibrations at Γ and the Born charges, with those charges from Berry phases, and with the electronic permittivity in HSE06", "program": "dft", "known_error": "In our tests of r²SCAN on 200 measured infrared and Raman lines of 41 crystals, half of the frequencies were within 1.6% and nine in ten within 7%, soft ones worst, but no intensity was compared with a measurement; none of those tests was on a magnet."}, "notes": ["In our tests HSE06's electronic permittivity was 5% below the measured one in MnO, and 7 to 25% below PBEsol+U's in four oxides.", "Only a few kinds of bond are examined in naming a mode's motion, so it may also stretch others.", "The lines are at their harmonic, transverse frequencies, and a negative one is imaginary. Stability away from Γ wasn't calculated. Intensities are areas, averaged over directions and for a mole of the formula as it's written. A relative one has the largest as 100, and is null where symmetry forbids the line. Brackets give the direction of the field that is absorbed. Only the main shares of the kinetic energy are given.", "The remaining notes are on the crystal's structure and ground state.", "A real form can lie above another if it is made at high pressure or temperature. DFT can also misrank two forms, as r²SCAN puts rutile above anatase, and hcp Co above bcc.", "r²SCAN+U can choose the wrong magnetic order, or give one to a crystal that really has none."], "caution": "The crystal's structure or ground state is in some doubt; see the notes after the results.", "structure": {"cell": {"a": 5.659, "c": 8.593}, "sites": [["Cr", "2a", 0, 0, 0], ["Nb", "2b", 0, 0, 0.5], ["F", "4e", 0, 0, 0.2776], ["F", "8h", 0.2474, 0.2474, 0]], "relaxed_in": "r²SCAN+U (U = 1 eV on Cr)", "starting_structure": "a calculated one from the Materials Project"}, "values": {"infrared_active_lines": 7, "strongest_line_cm-1": null, "as_calculated_for_the_unstable_structure": {"strongest_line_cm-1": 531, "its_intensity_km_per_mol": 1919, "total_intensity_km_per_mol": 3177, "highest_polar_longitudinal_frequency_cm-1": 684, "lines": [{"frequency_cm-1": -49, "symmetry": "A2g", "relative_intensity": null, "raman_active": false, "kinetic_energy": "F 100%"}, {"frequency_cm-1": -32, "symmetry": "Eg", "relative_intensity": null, "raman_active": true, "kinetic_energy": "F 100%"}, {"frequency_cm-1": 105, "symmetry": "Eu (⊥ c)", "relative_intensity": 5, "raman_active": false, "kinetic_energy": "F 92%"}, {"frequency_cm-1": 142, "symmetry": "B1u", "relative_intensity": null, "raman_active": false, "kinetic_energy": "F 100%"}, {"frequency_cm-1": 161, "symmetry": "A2u (∥ c)", "relative_intensity": 7, "raman_active": false, "kinetic_energy": "Cr 79%"}, {"frequency_cm-1": 190, "symmetry": "Eg", "relative_intensity": null, "raman_active": true, "kinetic_energy": "F 100%"}, {"frequency_cm-1": 204, "symmetry": "B1g", "relative_intensity": null, "raman_active": true, "kinetic_energy": "F 100%"}, {"frequency_cm-1": 207, "symmetry": "A2u (∥ c)", "relative_intensity": 3, "raman_active": false, "kinetic_energy": "F 73%, Nb 27%"}, {"frequency_cm-1": 218, "symmetry": "Eu (⊥ c)", "relative_intensity": 8, "raman_active": false, "kinetic_energy": "F 81%"}, {"frequency_cm-1": 333, "symmetry": "Eu (⊥ c)", "relative_intensity": 0, "raman_active": false, "kinetic_energy": "Cr 60%, Nb 40%"}, {"frequency_cm-1": 513, "symmetry": "B2g", "relative_intensity": null, "raman_active": true, "kinetic_energy": "F 100%", "motion": "stretches Nb–F and Cr–F"}, {"frequency_cm-1": 531, "symmetry": "Eu (⊥ c)", "relative_intensity": 100, "raman_active": false, "kinetic_energy": "F 82%", "motion": "stretches Nb–F and Cr–F"}, {"frequency_cm-1": 531, "symmetry": "A1g", "relative_intensity": null, "raman_active": true, "kinetic_energy": "F 100%", "motion": "stretches Nb–F"}, {"frequency_cm-1": 566, "symmetry": "A2u (∥ c)", "relative_intensity": 42, "raman_active": false, "kinetic_energy": "F 70%, Nb 29%", "motion": "stretches Nb–F"}, {"frequency_cm-1": 654, "symmetry": "A1g", "relative_intensity": null, "raman_active": true, "kinetic_energy": "F 100%", "motion": "stretches Nb–F"}]}}, "ground_state": {"method": "r²SCAN+U", "program": "dft", "energy_above_hull_meV_per_atom": 41, "magnetic_order": "antiferromagnetic"}, "notes_on_the_results": {"notes": ["By symmetry, the optical modes are 2A1g + B1g + B2g + 2Eg, seen in Raman spectra alone; 3A2u + 4Eu, seen in infrared spectra alone; and A2g + B1u, seen in neither.", "No line or strength counts as a value, since the structure is unstable.", "The Born charges, as means over directions and each element's atoms, are 2.49 for Cr, 4.67 for Nb and −1.19 for F. A line's dipole needn't follow from the mean Born charges, since their principal values run from −2.57 to −0.48 for F.", "An imaginary frequency means that in r²SCAN+U the crystal would distort along that vibration. Moving the atoms along the vibration at 49i cm⁻¹ would lower the space group to I4/m.", "The remaining notes are on the crystal's structure and ground state.", "Another structure of this formula, one built by analogy with a form of NbVF₆, in space group P-1, lies 9 meV per atom below the crystal.", "The crystal has moments on Nb, which has no U, and in our tests on such compounds the gap in r²SCAN+U was typically a third of HSE06's."]}, "run_times": {"this_property": ["r²SCAN+U finite-difference Γ-point phonons with their ground state (16 atoms, 96 k-points, spin-polarised): 8.1 min on 16 vCPUs (AMD EPYC).", "r²SCAN+U single point with Berry-phase polarisation, 11 runs (16 atoms, 245 k-points, spin-polarised): 47 s to 2.7 min each on 16 vCPUs (AMD EPYC), summing to 15 min.", "HSE06 single point (16 atoms, 36 k-points, spin-polarised): 1.7 min on 16 vCPUs (AMD EPYC).", "HSE06 DFPT permittivity and Born charges with their ground state (16 atoms, 36 k-points, 144-point k-mesh for the field's response in a reduced basis, 18-point k-mesh for the exact exchange in that response, spin-polarised): 52 min on 32 vCPUs (AMD EPYC).", "Together these used 35 vCPU-hours."]}}